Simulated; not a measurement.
{"material": "GaN with Be on 18.8% of the cation sites and compensating vacancies on 6.25% of the N sites, stress-free", "wanted": "its permittivity, stiffness and piezoelectric constants", "series": ["Wurtzites with 9 Be on cation sites and 3 anion vacancies, in a cell of 48 formula units, stress-free: the host changes", "GaN with 9 X on cation sites and 3 anion vacancies, in a cell of 48 formula units, stress-free: the element X changes", "GaN with 3n Be on cation sites and n anion vacancies, in a cell of 48 formula units, stress-free: the number n changes"], "method": "Plane-wave PAW DFT in our DFT code, at 0 K, in a neutral periodic cell of 48 formula units, Ga39Be9N45, with a smooth cutoff centred at 570 eV (510 in HSE06). Structures were searched with the learned potential PET-MAD, and relaxed on the forces of r²SCAN+rVV10. The cations are in one fixed quasi-random arrangement. Vacancies and guest anions are on the lowest sites that a search of the stress-free phase found. The cell's a and c are relaxed, and it keeps its hexagonal shape. Values in r²SCAN, PBEsol, LDA and HSE06 are each relaxed again in that functional, on its own lattice. Gaps are between the last filled and the first empty level on four k-points that include Γ, after a search for lower electronic states. Optical permittivities and Born charges are by perturbation theory, on k-points that our DFT code refines. The ions' harmonic response, the stiffness and the Berry phases are by finite differences on a shifted 2×2×2 k-mesh, and in HSE06 on those four points.", "definitions": "Permittivities are relative and at fixed strain, stiffnesses are at fixed field, and piezoelectric constants are the proper ones. All are those of one domain, with no part from moving walls, hopping defects or a change of phase. Axis 3 is c, from a cation to the anion that it bonds along c, and the tensors are averaged about it. d33f = e33/C33 and e31f = e31 − e33·C13/C33 are a clamped film's, kt² = e33²/(e33² + ε₀·ε33·C33), and the sound speed is the longitudinal one at open circuit. The effective polar frequency is that at which one vibration with all the Born charges' strength would give the ions' part of the permittivity. The shifts are means along axis 3, for a field or a strain along it, and linearity is tested only there. Coordinations are Hoppe's effective ones.", "known_errors": ["Mean errors of r²SCAN+rVV10 against measurements at room temperature, with marks that were set beforehand: undoped wurtzites' stiffness, 5% on 15 values (mark 10%); undoped wurtzites' piezoelectric constants, 17% on 6 values (mark 20%); undoped wurtzites' static permittivity, 8% on 5 values (mark 15%); d33 in wurtzite alloys other than AlScN, 57% on 4 values (mark 30%), which misses; their gain in d33, 37% on 6 changes with doping (mark 50%); wurtzites' optical permittivity, 12% on 11 values (mark 10%) and 37% on 5 changes with doping (mark 50%), which misses.", "For GaN alone, the sizes were off by these amounts: static permittivity +0 to +1% (2 values); stiffness −2 to +5% (5 values); optical permittivity +1% (1 value).", "Most alloys' measured values are films' or resonators', and laboratories differ by up to about half, so that error may not all be the method's. Strained films, GaN's piezoelectric constants and hosts other than AlN, GaN and ZnO weren't checked against measurements.", "Against denser k-meshes, in three alloys, the semilocal permittivities, stiffnesses and e33 moved by 0.2% at most, and the shears' e by under 2%.", "In 8 polar cells VASP, along our DFT code's patterns of shifts, differed on average by 12.6% in the ions' part of ε33, 1.2% in e33 and 0.3% in C33.", "In 12 nitride alloys, the standard deviation between two or three quasi-random arrangements was 0 to 8% in e33, 1 to 12% in d33f and 0 to 5% in ε33."], "phases": {"wurtzite": {"static_permittivity_33": {"r²SCAN+rVV10": 10.37, "r²SCAN": 10.43, "PBEsol": 10.96, "LDA": 10.57, "HSE06": 10.11}, "static_permittivity_11": {"r²SCAN+rVV10": 9.16, "r²SCAN": 9.18, "PBEsol": 9.7, "LDA": 9.38, "HSE06": 8.8}, "optical_permittivity_33": {"r²SCAN+rVV10": 5.4, "r²SCAN": 5.36, "PBEsol": 5.88, "LDA": 5.72, "HSE06": 5.0}, "optical_permittivity_11": {"r²SCAN+rVV10": 5.27, "r²SCAN": 5.23, "PBEsol": 5.72, "LDA": 5.58, "HSE06": 4.88}, "e33_C_per_m2": {"r²SCAN+rVV10": 0.76, "r²SCAN": 0.71, "PBEsol": 0.73, "LDA": 0.78, "HSE06": 0.76}, "e31_C_per_m2": {"r²SCAN+rVV10": -0.45, "r²SCAN": -0.42, "PBEsol": -0.45, "LDA": -0.48, "HSE06": -0.43}, "e15_C_per_m2": {"r²SCAN+rVV10": -0.26, "r²SCAN": -0.23, "PBEsol": -0.26, "LDA": -0.28, "HSE06": -0.24}, "d33_pm_per_V": {"r²SCAN+rVV10": 3.1, "r²SCAN": 2.9, "PBEsol": 3.1, "LDA": 3.2, "HSE06": 3.0}, "d31_pm_per_V": {"r²SCAN+rVV10": -1.7, "r²SCAN": -1.6, "PBEsol": -1.8, "LDA": -1.8, "HSE06": -1.6}, "d15_pm_per_V": {"r²SCAN+rVV10": -3.1, "r²SCAN": -2.8, "PBEsol": -3.3, "LDA": -3.4, "HSE06": -2.8}, "d33f_pm_per_V": {"r²SCAN+rVV10": 2.17, "r²SCAN": 2.06, "PBEsol": 2.2, "LDA": 2.21, "HSE06": 2.17}, "e31f_C_per_m2": {"r²SCAN+rVV10": -0.65, "r²SCAN": -0.61, "PBEsol": -0.64, "LDA": -0.69, "HSE06": -0.63}, "thickness_coupling_kt2_percent": {"r²SCAN+rVV10": 1.8, "r²SCAN": 1.6, "PBEsol": 1.6, "LDA": 1.8, "HSE06": 1.8}, "C33_GPa": {"r²SCAN+rVV10": 350, "r²SCAN": 347, "PBEsol": 332, "LDA": 354, "HSE06": 349}, "C11_GPa": {"r²SCAN+rVV10": 315, "r²SCAN": 313, "PBEsol": 298, "LDA": 316, "HSE06": 318}, "C12_GPa": {"r²SCAN+rVV10": 122, "r²SCAN": 118, "PBEsol": 114, "LDA": 123, "HSE06": 119}, "C13_GPa": {"r²SCAN+rVV10": 92, "r²SCAN": 89, "PBEsol": 88, "LDA": 94, "HSE06": 92}, "C44_GPa": {"r²SCAN+rVV10": 83, "r²SCAN": 84, "PBEsol": 78, "LDA": 82, "HSE06": 87}, "sound_speed_along_c_km_per_s": {"r²SCAN+rVV10": 8.08, "r²SCAN": 8.06, "PBEsol": 7.88, "LDA": 8.04, "HSE06": 8.09}, "gap_eV": {"r²SCAN+rVV10": 1.46, "r²SCAN": 1.57, "PBEsol": 1.23, "LDA": 1.24, "HSE06": 2.47}, "lattice_constants_A": {"r²SCAN+rVV10": [3.139, 5.099], "r²SCAN": [3.146, 5.109], "PBEsol": [3.144, 5.109], "LDA": [3.115, 5.064], "HSE06": [3.147, 5.101]}, "what_explains_them_in_r²SCAN+rVV10": {"c_over_a": 1.624, "mean_u": 0.3783, "least_and_most_buckling_of_a_column_A": [0.25, 0.86], "volume_per_cation_site_A3": 21.76, "density_g_per_cm3": 5.455, "by_element": {"Ga": {"coordination": 3.9, "bond_A": 1.933, "bader_charge_e": 1.65, "born_charge_11_33_e": [2.56, 2.67], "shift_against_N_pm_per_MV_per_cm": 0.25, "shift_against_N_pm_per_percent_of_strain": 0.82}, "Be": {"coordination": 3.2, "bond_A": 1.707, "bader_charge_e": 1.72, "born_charge_11_33_e": [1.56, 1.75], "shift_against_N_pm_per_MV_per_cm": 0.16, "shift_against_N_pm_per_percent_of_strain": 0.37}, "N": {"coordination": 3.7, "bond_A": 1.875, "bader_charge_e": -1.77, "born_charge_11_33_e": [-2.53, -2.66]}}, "largest_shear_stress_that_the_held_shape_leaves_GPa": 0.9, "vacancies'_and_guest_anions'_sites": [{"what": "anion vacancy", "bonded_sites": ["Be", "Be", "Be", "Ga"], "nearest_dopant_A": 1.9, "nearest_vacancy_A": 5.4}, {"what": "anion vacancy", "bonded_sites": ["Be", "Be", "Ga", "Ga"], "nearest_dopant_A": 1.9, "nearest_vacancy_A": 5.4}, {"what": "anion vacancy", "bonded_sites": ["Be", "Be", "Ga", "Ga"], "nearest_dopant_A": 1.9, "nearest_vacancy_A": 5.4}], "effective_polar_frequency_11_33_per_cm": [577, 538], "ions'_part_of_the_permittivity_33": {"linear": 4.97, "between fields of ±1 MV/cm": 4.97}, "with_the_ions_clamped": {"e33_C_per_m2": -0.68, "C33_GPa": 427}, "ions'_part_of_e33_C_per_m2": {"linear": 1.44, "between strains of ±0.5%": 1.44}}}}, "changes": {"from": "GaN, stress-free", "the wurtzite phase's static permittivity along c": {"r²SCAN+rVV10": -0.17, "r²SCAN": -0.2, "PBEsol": -0.23, "LDA": -0.13, "HSE06": -0.17, "methods_agree_on_the_sign": "yes"}, "the wurtzite phase's e33, in C/m²": {"r²SCAN+rVV10": -0.03, "r²SCAN": -0.02, "PBEsol": -0.02, "LDA": -0.03, "HSE06": -0.01, "methods_agree_on_the_sign": "too close to tell"}, "the wurtzite phase's d33 with its plane clamped, in pm/V": {"r²SCAN+rVV10": 0.21, "r²SCAN": 0.24, "PBEsol": 0.24, "LDA": 0.23, "HSE06": 0.25, "methods_agree_on_the_sign": "yes"}, "the wurtzite phase's thickness coupling kt², in %": {"r²SCAN+rVV10": 0.2, "r²SCAN": 0.2, "PBEsol": 0.1, "LDA": 0.1, "HSE06": 0.2, "methods_agree_on_the_sign": "too close to tell"}, "the wurtzite phase's C33, in GPa": {"r²SCAN+rVV10": -54, "r²SCAN": -52, "PBEsol": -50, "LDA": -55, "HSE06": -52, "methods_agree_on_the_sign": "yes"}}, "r²SCAN+rVV10_structure_of_the_wurtzite_phase": {"cell_A": [[9.418, 0.0, 0.0], [0.0, 10.875, 0.0], [0.0, 0.0, 10.197]], "fractional_positions": {"Ga": "0.0015 0.9979 0.0017; 0.1703 0.2464 0.0036; 0.0026 0.1662 0.2523; 0.1669 0.4222 0.2500; 0.0089 0.9972 0.5007; 0.1750 0.2505 0.4966; 0.9990 0.1613 0.7509; 0.1360 0.4024 0.7596; 0.9948 0.5045 0.0100; 0.1712 0.7536 0.0075; 0.9980 0.6669 0.2547; 0.1745 0.9105 0.2547; 0.0050 0.5020 0.4942; 0.1778 0.7482 0.5019; 0.0043 0.6711 0.7543; 0.1716 0.9169 0.7527; 0.4995 0.2386 0.9980; 0.3349 0.1587 0.2535; 0.4677 0.4074 0.2582; 0.4954 0.2501 0.5045; 0.3373 0.1637 0.7530; 0.3339 0.5012 0.9901; 0.4952 0.7174 0.0270; 0.4985 0.9190 0.2469; 0.4891 0.7415 0.4856; 0.4915 0.9160 0.6889; 0.8342 0.2508 0.0068; 0.6715 0.1711 0.2499; 0.6661 0.0018 0.4923; 0.8346 0.2509 0.4977; 0.6664 0.1631 0.7556; 0.8295 0.4156 0.7414; 0.6621 0.4958 0.9538; 0.8280 0.7541 0.0097; 0.8326 0.9168 0.2497; 0.6628 0.5003 0.4909; 0.8320 0.7505 0.5006; 0.6548 0.6668 0.7434; 0.8280 0.9151 0.7572", "Be": "0.2945 0.0172 0.0151; 0.3284 0.0019 0.4951; 0.5339 0.3924 0.7568; 0.3302 0.6659 0.2560; 0.3307 0.5052 0.4536; 0.3335 0.7085 0.7654; 0.7064 0.0202 0.0191; 0.8733 0.3979 0.2686; 0.6657 0.7062 0.2703", "N": "0.0036 0.9981 0.1912; 0.1715 0.2521 0.1918; 0.0036 0.1672 0.4415; 0.1803 0.4220 0.4421; 0.9984 0.9949 0.6925; 0.1694 0.2492 0.6887; 0.0006 0.1677 0.9408; 0.1633 0.4174 0.9402; 0.9889 0.4948 0.1975; 0.1759 0.7416 0.1950; 0.0021 0.6707 0.4442; 0.1804 0.9190 0.4434; 0.9982 0.5029 0.6866; 0.1794 0.7448 0.6962; 0.9980 0.6708 0.9453; 0.1775 0.9222 0.9438; 0.3333 0.9987 0.1736; 0.5021 0.2531 0.1866; 0.3360 0.1562 0.4415; 0.4858 0.4216 0.4405; 0.3264 0.0050 0.6746; 0.5014 0.2568 0.6950; 0.3320 0.1526 0.9428; 0.4955 0.4079 0.9216; 0.3355 0.5127 0.1807; 0.5034 0.7421 0.2053; 0.3293 0.6530 0.4273; 0.4903 0.9196 0.4437; 0.4838 0.7433 0.6866; 0.3358 0.6716 0.9265; 0.6689 0.0044 0.1796; 0.8375 0.2631 0.1955; 0.6652 0.1705 0.4387; 0.8354 0.4173 0.4291; 0.6653 0.9992 0.6866; 0.8336 0.2476 0.6888; 0.6712 0.1556 0.9460; 0.8348 0.4163 0.9361; 0.8199 0.7442 0.1977; 0.6664 0.6682 0.4298; 0.8356 0.9186 0.4393; 0.6523 0.4928 0.6907; 0.8289 0.7475 0.6926; 0.6627 0.6677 0.9394; 0.8216 0.9224 0.9475"}}, "run_times": ["one phase's search with PET-MAD, and its r²SCAN+rVV10 relaxations in our DFT code, 2 runs (93 atoms): 525 to 1,236 s each on 8 vCPUs (AMD EPYC).", "r²SCAN+rVV10 relaxations and responses to fields and strains, for 1 phase, in our DFT code (93 atoms): 116 s on one H200.", "the phases relaxed again in r²SCAN, in our DFT code, with steps from PET-MAD (93 atoms): 66 s on 8 vCPUs (AMD EPYC).", "r²SCAN relaxations and responses to fields and strains, for 1 phase, in our DFT code (93 atoms): 72 s on one H200.", "the phases relaxed again in PBEsol, in our DFT code, with steps from PET-MAD (93 atoms): 50 s on 8 vCPUs (AMD EPYC).", "PBEsol relaxations and responses to fields and strains, for 1 phase, in our DFT code (93 atoms): 75 s on one H200.", "the phases relaxed again in LDA, in our DFT code, with steps from PET-MAD (93 atoms): 66 s on 8 vCPUs (AMD EPYC).", "LDA relaxations and responses to fields and strains, for 1 phase, in our DFT code (93 atoms): 70 s on one H200.", "HSE06 relaxations and responses to fields and strains, for 1 phase, in our DFT code (93 atoms): 182 s on one H200."]}